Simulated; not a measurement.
{"formula": "CoSi", "space_group": "P2_13", "property": "the elastic constants, and the bulk, shear and Young's moduli, in a hybrid", "method": {"name": "small strains in a hybrid, starting from the crystal as relaxed in PBE0", "program": "dft", "run_in": "PBE0", "in_general": "The crystal is strained slightly along each independent direction, in the hybrid that relaxed it and its own magnetic order. Each cell's atoms are relaxed on a coarse k-mesh, and r²SCAN's change of stress on a fine one corrects for that, except in a magnetic or correlated insulator, or where a strain nearly closes r²SCAN's gap. The moduli are Hill's means at 0 K. The DFT code relaxes the crystal and each strained cell's atoms, and gives the stresses. Our own scripts combine them and fit the constants.", "caveats": ["The DFT code strained the relaxed crystal in PBE0. Its largest moment is 1.17 μB. Its stresses are corrected for a coarse k-mesh by runs of r²SCAN.", "Those differ slightly, which adds to the error of any difference between the runs, and can by itself fail a check."]}, "caution": "Some of these results are doubtful; see the notes after them.", "structure": {"cell": {"a": 4.441}, "sites": [["Co", "4a", 0.1115, 0.1115, 0.1115], ["Si", "4a", 0.4063, 0.4063, 0.4063]], "relaxed_in": "PBE0", "starting_structure": "a measured one from the Crystallography Open Database"}, "values": {"bulk_modulus_in_GPa": 211, "shear_modulus_in_GPa": 110, "Young's_modulus_in_GPa": 281}, "notes_on_the_results": {"notes": ["The DFT code strained the relaxed crystal in PBE0. Its largest moment is 1.17 μB. Its stresses are corrected for a coarse k-mesh by runs of r²SCAN. r²SCAN has next to no gap there, so that correction is rough. With unscreened exchange a metal's shear constants may be further off. HSE06 is poor for d metals. In a magnetic alloy or element, PBE0 has several states of the d orbitals, and one of lower symmetry may lie below this one. In our tests in HSE06 one did in four of eight such metals, by 0.04 to 0.21 eV per atom.", "Elastic constants in GPa (atoms relaxed under strains of about 2%): C₁₁ = 332, C₁₂ = 151, C₄₄ = 124.", "A polycrystal, by Hill's mean: bulk modulus 211 GPa, shear modulus 110 GPa, Young's modulus 281 GPa, Poisson's ratio 0.28.", "With 250 k-points on the coarse mesh in place of 128, the bulk and shear moduli are 212 and 119 GPa, and single strains' stiffnesses move by up to 13%.", "Held at the hybrid's lattice and not its own, and with its atoms relaxed, r²SCAN gives a bulk modulus of 202 GPa and a shear modulus of 115 GPa."], "on_the_method": {"caveats": ["With 250 k-points on the coarse mesh in place of 128, the bulk and shear moduli are 212 and 119 GPa, and single strains' stiffnesses move by up to 13%.", "r²SCAN has next to no gap there, so that correction is rough. With unscreened exchange a metal's shear constants may be further off. HSE06 is poor for d metals. In a magnetic alloy or element, PBE0 has several states of the d orbitals, and one of lower symmetry may lie below this one. In our tests in HSE06 one did in four of eight such metals, by 0.04 to 0.21 eV per atom."]}}, "run_times": {"this_calculation": ["r²SCAN relaxation in a fixed cell for the elastic constants, 5 runs (8 atoms, 15×15×15 k-mesh, spin-polarised): from 70 s (4 steps) to 14 min (5 steps) on 16 vCPUs, summing to 36 min.", "r²SCAN relaxation in a fixed cell for the elastic constants, with its SCF unconverged, 2 runs (8 atoms, 15×15×15 k-mesh, spin-polarised): 18 to 26 min each on 16 vCPUs.", "PBE0 relaxation in a fixed cell for the elastic constants, 3 runs (8 atoms, 128 k-points, spin-polarised): from 37 s (1 step) to 11 min (5 steps) on 16 vCPUs (AMD EPYC), summing to 18 min.", "r²SCAN single point for the elastic constants, 10 runs (8 atoms, spin-polarised): from 9 s (128 k-points) to 31 s (250 k-points) on 4 vCPUs (Intel Xeon), summing to 3.4 min.", "r²SCAN single point for the elastic constants, 5 runs (8 atoms, 15×15×15 k-mesh, spin-polarised): 37 s to 5.0 min each on 16 vCPUs (AMD EPYC), summing to 16 min.", "r²SCAN single point for the elastic constants, with its SCF unconverged, 2 runs (8 atoms, 15×15×15 k-mesh, spin-polarised): 11 to 23 min each on 16 vCPUs (AMD EPYC).", "PBE0 single point for the elastic constants, 2 runs (8 atoms, 250 k-points, spin-polarised): 3.2 to 7.2 min each on 16 vCPUs (AMD EPYC).", "Together these used 42 vCPU-hours."]}}